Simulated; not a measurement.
{"formula": "V6Ni16Si7", "space_group": "Fm-3m", "property": "surface energy and work function", "of": {"face": "(1 0 0)", "terminations": ["4 Si, with V at 0.58 Å beneath it as cut", "V, with 4 Ni at 0.33 Å beneath it as cut"]}, "method": {"name": "r²SCAN on a slab", "program": "dft", "known_error": "In our r²SCAN tests on four faces of Fe and Ni, work functions were 0.25 to 1.0 eV too low, and Fe's mean surface energy matched measurement; other magnets' are untested."}, "notes": ["The slab was started in the crystal's magnetic order, and no other was tried at the face.", "The surface stress is rough: in our test on one face of a metal, it went from 0.8 to 1.9 N/m with the mesh and the thickness.", "The moments are sizes, for each element's outermost atoms, however deep those lie. Each is within a sphere whose radius is about 0.4 of its atom's shortest bond, so a change in that bond at the face changes the value by that alone.", "The cut breaks 26.5 Ni–Ni (2.50 to 2.56 Å), 26.5 Ni–Si (2.24 to 2.44 Å), 13.2 V–Ni (2.73 Å) and 13.2 V–Si (2.81 Å) bonds per nm², for the two new faces together.", "The slab's two sides differ, so its energy and stress are their means, and any pair of numbers is in the order of the terminations.", "The slab is bare and stoichiometric. A learned potential (PET-OMat) chose its cut and starting positions, from which r²SCAN relaxed it, with its middle held. A reconstruction may have been missed, and no other thickness was tried.", "The remaining notes are on the crystal's structure and ground state.", "r²SCAN can give a metal moments that are too large, or that the real one lacks, and can choose the wrong order."], "caution": "Some of these results are doubtful; see the notes after them.", "structure": {"cell": {"a": 10.997}, "sites": [["V", "24e", 0.303, 0, 0], ["Ni", "32f", 0.117, 0.117, 0.117], ["Ni", "32f", 0.3324, 0.3324, 0.3324], ["Si", "4a", 0, 0, 0], ["Si", "24d", 0, 0.25, 0.25]], "relaxed_in": "r²SCAN", "starting_structure": "a calculated one from the Materials Project", "slab": {"atoms": 58, "thickness_A": 11.0, "surface_cell": {"a": 7.77, "b": 7.77, "gamma": 90.1}}}, "values": {"mean_surface_energy_J_per_m2": 2.52, "work_function_eV": [4.81, 4.62], "mean_tensile_surface_stress_averaged_over_directions_N_per_m": 1.3, "outer_atoms_move_out_from_slab_middle_A": [{"Si": -0.26}, {"V": -1.1}], "moment_within_spheres_of_topmost_atoms_μB": [{"V": 1.68}, {"V": 0.84}], "their_moment_within_spheres_in_the_crystal_μB": [{"V": 1.62}, {"V": 1.62}]}, "ground_state": {"method": "r²SCAN", "program": "dft", "energy_above_hull_meV_per_atom": 0, "magnetic_order": "ferrimagnetic"}, "notes_on_the_results": {"notes": ["Relaxing moves V atoms by up to 1.1 Å, so the values are of a face that has rearranged, and may no longer end as it was cut.", "Another cut of this face gives 2.42 J/m².", "The remaining notes are on the crystal's structure and ground state.", "A non-collinear magnetic order, of which none was calculated, is likely to be lower.", "In its magnetic order, a distortion shifts atoms by up to 0.02 Å, which is averaged out in the structure that is given."]}, "run_times": {"this_property": ["The learned potential PET-OMat, first guess at the structure, which DFT may not use (29 atoms): 15 s on 4 vCPUs (AMD EPYC).", "The learned potential PET-OMat, screening and relaxations of candidate slabs, 3 runs (at most 96 atoms): from 58 s (1 face) to 73 s (3 faces) on 16 vCPUs (Intel Xeon), summing to 3.2 min.", "r²SCAN relaxation in a fixed cell, 4 runs (spin-polarised, cell with vacuum): from 3.4 min (58 atoms, 25 k-points, 5 steps) to 13 min (87 atoms, 20 k-points, 8 steps) on 16 vCPUs (AMD EPYC), summing to 27 min.", "r²SCAN single point, 7 runs (spin-polarised): from 2.0 min (29 atoms, 588 k-points) to 4.4 min (58 atoms, 49 k-points, cell with vacuum) on 16 vCPUs (AMD EPYC), summing to 22 min.", "Together these used 14 vCPU-hours.", "These runs were for 4 cuts of its faces together."]}}